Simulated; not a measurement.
{"formula": "Cu2Ag3Au4", "space_group": "C2/m", "property": "Mössbauer parameters", "of": {"nucleus": "197Au"}, "method": {"name": "r²SCAN", "program": "dft", "known_error": "Those of linear gold(I) were 11 to 38% too small, and those of square-planar gold(III) up to 1.9 mm/s off, most of all where the measured one is near zero."}, "notes": ["Spin–orbit coupling is left out, which can move the gradients at and beside Au. In our tests it moved some heavy elements' by next to nothing, and Bi's in Bi₂Se₃ by over half."], "caution": "Some of these results are doubtful; see the notes after them.", "structure": {"cell": {"a": 8.939, "b": 3.95, "c": 8.605, "beta": 106.46}, "sites": [["Cu", "4i", 0.3323, 0, 0.7791], ["Ag", "2a", 0, 0, 0], ["Ag", "4i", 0.3327, 0, 0.4449], ["Au", "4i", 0.0041, 0, 0.3269], ["Au", "4i", 0.3293, 0, 0.1131]], "relaxed_in": "r²SCAN", "starting_structure": "a calculated one from the Alexandria database"}, "values": {"sites": {"Au1": {"isomer_shift_mm_per_s": null, "quadrupole_splitting_mm_per_s": 0.39, "Vzz_1e21_V_per_m2": 3.35, "asymmetry": 0.79, "Vzz_axis": "at 46° to its shortest bond (to Cu)"}, "Au2": {"isomer_shift_mm_per_s": null, "quadrupole_splitting_mm_per_s": 0.69, "Vzz_1e21_V_per_m2": 6.54, "asymmetry": 0.12, "Vzz_axis": "at 46° to its shortest bond (to Cu)"}}}, "ground_state": {"method": "r²SCAN", "program": "dft", "energy_above_hull_meV_per_atom": 51, "magnetic_order": "none"}, "notes_on_the_results": {"notes": ["The parameters are for atoms at rest. Velocities are for the γ ray of 77.3 keV. The splitting has the sign of eQVzz, for the ground level's tabulated quadrupole moment Q of +547 mb (Stone, IAEA, INDC(NDS)-0833, 2021). A site's number counts its element's sites in the structure's order.", "At Au1 the isomer shift comes out as +1.09 mm/s.", "At Au1, a coarser mesh of k-points changes the quadrupole splitting by 0.02 mm/s.", "At Au2 the isomer shift comes out as +1.03 mm/s.", "By Löwdin's projections in the DFT code, Au1's d orbitals hold 9.79 electrons, and dxy + dx²−y² − (dxz + dyz)/2 − dz² is 0.00, with z along the axis of Vzz; Au2's d orbitals hold 9.78 electrons, and dxy + dx²−y² − (dxz + dyz)/2 − dz² is −0.01, with z along the axis of Vzz. These counts move charge from anions to cations, so they compare only between sites with like neighbours, and to about 0.03 electron. A positive imbalance makes Vzz more positive, but uneven p orbitals, which aren't counted, often outweigh it.", "The isomer shift is against a source in Pt, from the density at the nucleus by a straight line that is fitted to the measured shifts of 12 sites. It misses those by nearly a fifth of their range, so the shift isn't given as a value."]}, "run_times": {"this_property": ["r²SCAN single point with electric field gradients (9 atoms, 2,880 k-points): 40 s on 16 vCPUs (Intel Xeon).", "r²SCAN single point with electric field gradients on a coarser k-mesh as a check (9 atoms, 1,296 k-points): 2.5 min on 4 vCPUs (Intel Xeon).", "r²SCAN single point (9 atoms, 576 k-points): 21 s on 16 vCPUs (Intel Xeon).", "Together these used 26 vCPU-minutes."]}}